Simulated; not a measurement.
{"formula": "CdCr2Se4", "space_group": "Fd-3m", "property": "sound speeds, the Debye temperature, and rough estimates of the thermal conductivity", "method": {"name": "Christoffel's equation for sound, starting from the crystal as relaxed in r²SCAN+D3", "program": "dft", "run_in": "r²SCAN+D3", "by_quantity": ["Debye temperature, longitudinal speed of sound, transverse speed of sound: r²SCAN+D3, from the elastic constants"], "in_general": "The elastic constants, from strained cells in the ground state's own method, give the speeds and the Debye temperature. Cahill's model gives the conductivity of a glass, and Slack's formula a rough one for the crystal, with no scattering calculated and the anharmonicity guessed from Poisson's ratio. In our test on 51 measured crystals, with r²SCAN's elastic constants, Slack's was typically off by a factor of 2.6, either way. The ground state's own program gives the stresses. Our own scripts fit the elastic constants to them, and apply the published formulas."}, "caution": "Some of these results are doubtful; see the notes after them.", "structure": {"origin_choice": 2, "cell": {"a": 10.743}, "sites": [["Cd", "8a", 0.125, 0.125, 0.125], ["Cr", "16d", 0.5, 0.5, 0.5], ["Se", "32e", 0.2644, 0.2644, 0.2644]], "relaxed_in": "r²SCAN+D3", "starting_structure": "a measured one from the Crystallography Open Database"}, "values": {"longitudinal_sound_speed_of_a_polycrystal_in_km/s": 4.46, "shear_sound_speed_of_a_polycrystal_in_km/s": 2.2, "Debye_mean_of_the_sound_speeds_in_km/s": 2.44, "highest_sound_speed_in_any_direction_in_km/s": 4.72, "lowest_sound_speed_in_any_direction_in_km/s": 1.74, "acoustic_impedance_of_a_polycrystal_in_MRayl": 25.4, "Debye_temperature_from_the_elastic_constants_in_K": 259, "least_lattice_thermal_conductivity_at_300_K_by_Cahill's_model_in_W/(m_K)": 0.59, "lattice_thermal_conductivity_at_300_K_by_Slack's_formula_in_W/(m_K)": 1.5}, "notes_on_the_results": {"notes": ["Sound, from the elastic constants by the DFT code's r²SCAN+D3: in a polycrystal 4.46 km/s lengthwise and 2.20 in shear, from a bulk modulus of 76.7 GPa, a shear modulus of 27.5 GPa and a density of 5.70 g/cm³. Its acoustic impedance is 25.4 MRayl.", "The three waves' speeds in km/s are 4.18, 2.57 and 2.57 along a. Over all directions they range from 1.74 to 4.72.", "Debye temperature: 259 K, from a mean speed of 2.44 km/s, which is over the single crystal's directions and weights the slowest waves most.", "Cahill's model gives 0.59 W/(m K) at 300 K for the conductivity that its lattice would have as a glass, which is roughly the least that it could have.", "Slack's formula gives 1.5 W/(m K) at 300 K, for 14 atoms in the primitive cell and a Grüneisen parameter of 2.05, which is only guessed from Poisson's ratio, 0.34. No scattering of phonons was calculated."], "on_the_method": {"caveats": ["D3's coefficients change steeply with this crystal's size, which may have given it a false cell, energy, modulus or magnetic order."]}}, "run_times": {"this_calculation": ["r²SCAN+D3 relaxation in a fixed cell for the elastic constants, 3 runs (14 atoms, 6×6×6 k-mesh, spin-polarised): from 63 s (3 steps) to 3.1 min (4 steps) on 16 vCPUs (Intel Xeon), summing to 6.2 min."]}}